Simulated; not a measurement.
{"formula": "Rb2ZrF6", "space_group": "P-3m1", "property": "Bader charges", "method": {"name": "r²SCAN, with Bader's analysis of the density", "program": "our DFT code", "known_error": "In our tests on over 100 crystals, our DFT code's and VASP's mean charges of an element differed by 0.01 e in the median, and by about 0.3 e at most, in perchlorates, where our DFT code's match a calculation with all the electrons."}, "notes": ["A Bader charge is not an oxidation state: in a salt it's usually smaller, and in an alloy it also counts how the atoms share the space.", "Our own script averages the atoms' charges, and gives any maximum of the density on a bond between two like atoms of a non-metal or metalloid to those atoms.", "The remaining notes are on the crystal's structure and ground state.", "The gap of a halide in r²SCAN is typically 25 to 35% too narrow, by our tests."], "structure": {"cell": {"a": 6.124, "c": 4.766}, "sites": [["Rb", "2d", "1/3", "2/3", 0.3019], ["Zr", "1a", 0, 0, 0], ["F", "6i", 0.1592, 0.8408, 0.7691]], "relaxed_in": "r²SCAN", "starting_structure": "a measured one from the Crystallography Open Database"}, "values": {"mean_charges_e": {"Rb": 0.92, "Zr": 2.85, "F": -0.78}, "mean_basin_volumes_Å3": {"Rb": 24.8, "Zr": 9.8, "F": 15.9}}, "ground_state": {"method": "r²SCAN", "program": "our DFT code", "energy_above_hull_meV_per_atom": 0, "magnetic_order": "none"}, "run_times": {"this_property": ["Our DFT code, r²SCAN single point with Bader charges (9 atoms, 252 k-points): 7 s on 4 vCPUs (AMD EPYC)."]}}